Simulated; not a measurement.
{"formula": "Ni3Pd4Cu", "space_group": "C2/m", "property": "electric field gradients and quadrupole couplings", "method": {"name": "r²SCAN", "program": "our DFT code", "known_error": "These runs use our DFT code's usual PAW data, as the ground state did."}, "notes": ["The gradients are for atoms at rest. Vzz is the tensor's principal value of largest size. A coupling is the size of eQVzz/h, for the isotope's tabulated quadrupole moment Q (Stone, IAEA, INDC(NDS)-0833, 2021). A site's number counts its element's sites in the structure's order.", "The gradients are those of the magnetic state, whose order, uneven filling of the orbitals or slight distortion can give a site a gradient or an asymmetry that the structure's symmetry forbids. Where it makes a site's atoms differ, the largest is given. An NQR line leaves out the hyperfine field of that order, which would split it.", "The remaining notes are on the crystal's structure and ground state.", "r²SCAN can give a metal moments that are too large, or that the real one lacks, and can choose the wrong order."], "caution": "Some of these results are doubtful; see the notes after them.", "values": {"sites": {"Ni1": {"Vzz_1e21_V_per_m2": -1.45, "asymmetry": 0.84, "isotope": "61Ni", "quadrupole_coupling_size_MHz": 5.67, "highest_NQR_line_MHz": 3.15}, "Ni2": {"Vzz_1e21_V_per_m2": 3.17, "asymmetry": 0.07, "isotope": "61Ni", "quadrupole_coupling_size_MHz": 12.4, "highest_NQR_line_MHz": 6.22}, "Pd1": {"Vzz_1e21_V_per_m2": 2.52, "asymmetry": 0.2, "isotope": "105Pd", "quadrupole_coupling_size_MHz": 40.2, "highest_NQR_line_MHz": 12.0}, "Pd2": {"Vzz_1e21_V_per_m2": 2.13, "asymmetry": 0.11, "isotope": "105Pd", "quadrupole_coupling_size_MHz": 33.9, "highest_NQR_line_MHz": 10.1}, "Cu": {"Vzz_1e21_V_per_m2": -0.72, "asymmetry": 0.23, "Vzz_axis": "at 48° to its shortest bond (to Pd)", "isotope": "63Cu", "quadrupole_coupling_size_MHz": 3.83, "highest_NQR_line_MHz": 1.93}}}, "structure": {"cell": {"a": 8.022, "b": 3.849, "c": 7.71, "beta": 118.48}, "sites": [["Ni", "2a", 0, 0, 0], ["Ni", "4i", 0.4995, 0, 0.7526], ["Pd", "4i", 0.2481, 0, 0.875], ["Pd", "4i", 0.2509, 0, 0.3745], ["Cu", "2c", 0, 0, 0.5]], "relaxed_in": "r²SCAN", "starting_structure": "a calculated one from the Alexandria database"}, "ground_state": {"method": "r²SCAN", "program": "our DFT code", "energy_above_hull_meV_per_atom": 43, "magnetic_order": "ferromagnetic"}, "notes_on_the_results": {"notes": ["By Löwdin's projections in our DFT code, Cu's d orbitals hold 9.76 electrons, and dxy + dx²−y² − (dxz + dyz)/2 − dz² is +0.01, with z along the axis of Vzz. These counts move charge from anions to cations, so they compare only between sites with like neighbours, and to about 0.03 electron. A positive imbalance makes Vzz more positive, but uneven p orbitals, which aren't counted, often outweigh it.", "The gradient at Pd1 and Pd2 is what is left of large parts that cancel. In our repeats of gradients over 0.3 × 10²¹ V/m² that passed our other checks, our DFT code's and VASP's sizes differed by over a quarter at 3 of 36 sites of Pd.", "The gradient at Ni1 and Ni2 is less sure than the known error says. In our repeats of gradients over 0.3 × 10²¹ V/m² that passed our other checks, our DFT code's and VASP's sizes differed by over a quarter at 17 of 48 sites of Ni, against 4% of the sites of most other elements.", "At Ni1, Ni2, Pd1 and Pd2, a coarser mesh of k-points may change the gradient by up to a quarter, or by 0.04 × 10²¹ V/m² where it is small.", "Where the asymmetry is near 1, Vzz's sign and axis say little."]}, "run_times": {"this_property": ["Our DFT code, r²SCAN single point with electric field gradients (8 atoms, 3,888 k-points, spin-polarised): 2.4 min on 16 vCPUs (Intel Xeon).", "Our DFT code, r²SCAN single point with electric field gradients on a coarser k-mesh as a check (8 atoms, 1,944 k-points, spin-polarised): 5.3 min on 16 vCPUs (Intel Xeon).", "Our DFT code, r²SCAN single point (8 atoms, 882 k-points, spin-polarised): 8.4 min on 16 vCPUs (AMD EPYC).", "Together these used 4.3 vCPU-hours."]}}